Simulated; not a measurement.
{"formula": "LaSn2Bi3", "space_group": "Pmc2_1", "property": "Bader charges", "method": {"name": "r²SCAN+rVV10, with Bader's analysis of the density", "program": "our DFT code", "known_error": "In our tests on over 100 crystals, our DFT code's and VASP's mean charges of an element differed by 0.01 e in the median, and by about 0.3 e at most, in perchlorates, where our DFT code's match a calculation with all the electrons."}, "notes": ["Sites are numbered by element in the order of the structure's list, and are given only where an element's atoms differ by 0.05 e or more.", "A Bader charge is not an oxidation state: in a salt it's usually smaller, and in an alloy it also counts how the atoms share the space.", "Our own script averages the atoms' charges, and gives any maximum of the density on a bond between two like atoms of a non-metal or metalloid to those atoms.", "Electrons between the atoms, as in an electride, count as an atom's unless the density has a maximum there.", "The values leave out spin–orbit coupling."], "caution": "The crystal's structure or ground state is in some doubt; see the notes after the results.", "values": {"mean_charges_e": {"La": 1.41, "Sn": 0.09, "Bi": -0.53}, "charges_of_unlike_sites_e": {"Sn1": -0.05, "Sn2": 0.23, "Bi1": -0.28, "Bi2": -0.86, "Bi3": -0.46}, "mean_basin_volumes_Å3": {"La": 24.1, "Sn": 29.7, "Bi": 37.1}}, "structure": {"cell": {"a": 4.457, "b": 11.848, "c": 7.376}, "sites": [["La", "2a", 0, 0.1285, 0], ["Sn", "2a", 0, 0.1689, 0.4559], ["Sn", "2b", 0.5, 0.44, 0.4922], ["Bi", "2a", 0, 0.3584, 0.7181], ["Bi", "2b", 0.5, 0.0508, 0.6803], ["Bi", "2b", 0.5, 0.3241, 0.1312]], "relaxed_in": "r²SCAN+rVV10", "starting_structure": "a calculated one from the Alexandria database"}, "ground_state": {"method": "r²SCAN+rVV10", "program": "our DFT code", "energy_above_hull_meV_per_atom": 85, "magnetic_order": "none"}, "notes_on_the_results": {"notes": ["The remaining notes are on the crystal's structure and ground state.", "The crystal's relaxation moved far from the starting structure.", "Spin–orbit coupling takes the ground state's density of states at the Fermi level from 0.23 to 0.33 per eV per atom."]}, "run_times": {"this_property": ["Our DFT code, r²SCAN+rVV10 single point with Bader charges (12 atoms, 240 k-points): 37 s on 16 vCPUs (Intel Xeon)."]}}